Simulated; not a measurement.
{"material": "amorphous LaAlO₃", "defect": "Sn in place of Al", "method": "These results are calculated by density functional theory, in the hybrid HSE06 unless a key names another functional. The film is modelled by 6 periodic cells, with no surface, which were chosen from 8 for a low energy and a wide gap. First the learned potential PET-MAD-S 1.6 quenched them from the melt at about 60 K/ps, with springs to keep hot anions from pairing. r²SCAN then aged each by keeping whichever of over 100 local disturbances lowered it, and r²SCAN+rVV10 relaxed it to zero stress. Plain r²SCAN then relaxed its atoms once more. Each site is a random Al atom of a cell. The film only relaxes about the defect, and isn't melted or annealed with it, so an impurity that was there during growth may be bonded otherwise. Our plane-wave PAW DFT code relaxed each charge at fixed volume and spin, first in r²SCAN (500 eV) from distorted starts and from the neighbouring charges' structures, and then in HSE06 (450 eV) from the best of those, at the k-point (¼, ¼, ¼), with Γ too for the band edges. Spin–orbit coupling and zero-point motion are left out. Charged cells have Kumagai and Oba's correction, and vertical levels that of Gake et al., both in our own code, with the film's dielectric constants from perturbation theory in r²SCAN, at Γ in one to three of its cells.", "known_error": "In our tests, mostly on vacancies, H and main-group guests in oxides and nitrides, a site's thermodynamic level in HSE06 moved by 0.05 eV in VASP at the same structures (root mean square), by 0.2 in a cell four times as large, and by 0.2 with 60% more starts, which moved a mean of six sites by 0.1. Most hardly moved, and a few by 1 eV or more. Those starts moved HSE06's vertical levels by 0.4 eV, and formation energies in both HSE06 and r²SCAN by 0.2, apart from two sites in Si₃N₄. Where we compared them, HSE06's gaps of such cells lay from about 1.5 eV under measured ones (SiO₂ and AlN) to about 1 over (Nb₂O₅), so whether a level near an edge is in a real film's gap isn't settled.", "check_against_measurements": "In HSE06, eleven vertical levels in amorphous oxides were 0.9 eV from measured absorption, photoemission and detrapping energies (root mean square), which misses our bar of 0.6, though an absorption also has the attraction that these leave out. The error in a change was 1.2 eV, against 2.1 for predicting none. HSE06's thermodynamic levels in two silicate glasses failed against redox potentials in melts: under 80% of pairs were in order, and changes were worse than predicting none. A melt compensates each charge and these cells don't, and the errors follow the defect's charge, by about 1 eV for each unit.", "definitions": "A level is the Fermi level at which two relaxed charges are equal in energy, whatever barrier lies between them. A vertical level keeps the atoms of its first charge, and has no attraction between electron and hole. Each method's edges are its own highest filled and lowest empty levels of the same cell with nothing added. They can be tail states, and they and the film's own traps can lie on the miscoordinated atoms that a fast quench leaves. U is the level at which a charge gains an electron less that at which it loses one. It is given only at sites where every carrier is on or beside the defect, and the spin on the Sn changes in both steps with no bond between anions made or broken, so its mean needn't be the difference of the mean levels. A carrier counts as spread if under about half of it lies in a sphere of 15 atoms' volume. So small a cell can't hold a shallow, hydrogen-like state. A state with no unpaired electron is spin-restricted. Each method has its own state of each charge, which is the lowest that it found, except that one with a spread carrier has to be 0.7 eV lower to count, and one with a carrier trapped elsewhere 0.5 eV. Charges that weren't tried can be lower, as the film itself can trap further carriers. A bond is any contact within 0.45 Å of the covalent radii's sum that no third atom bridges at over 80°. Formation energies have the Fermi level at the method's own valence edge, and exchange atoms with grey Sn and fcc Al. They leave out what the glass itself gained, where undoing the defect shows a gain. If the Sn held all the change, its formal valence would be the charge plus 3. An atom's spin or share is that in its Voronoi cell.", "charges_tried": ["+1", "0", "−1"], "site": "6 of 6", "place_angstrom": [3.39, 0.26, 1.31], "bonds_of_the_Al_that_was_there_in_r2scan": "O at 1.75, O at 1.76, O at 1.78, O at 1.79 Å", "the_host_cells_atoms_by_number_of_bonds_in_r2scan": {"Al": {"4": 16, "5": 5}, "La": {"6": 9, "7": 7, "8": 5}, "O": {"3": 21, "4": 41, "5": 1}}, "structure_before_relaxing_made_from_the_r2scan_host": {"lattice_angstrom": [[11.279, -0.109, -0.594], [-0.114, 11.239, 0.121], [-0.589, 0.108, 11.997]], "positions_angstrom": {"Al1": [9.94, 8.57, 10.46], "Al2": [1.31, 3.86, 5.98], "Al3": [10.45, 3.43, 3.3], "Al4": [5.85, 9.24, 1.19], "Al5": [0.14, 8.69, 5.21], "Al6": [9.59, 3.07, 6.33], "Al7": [3.1, 6.09, 8.29], "Al8": [7.46, 5.96, 12.18], "Al9": [9.51, 1.26, 1.74], "Al10": [6.97, 2.63, 9.95], "Al11": [7.73, 1.95, 4.01], "Al12": [1.02, 6.56, 10.64], "Al13": [4.09, 8.03, -1.28], "Al14": [3.2, 5.83, 5.51], "Al15": [5.57, 4.39, 4.13], "Al16": [6.9, 6.48, 2.33], "Al17": [8.65, 10.23, 0.07], "Al18": [0.38, 6.06, 7.49], "Al19": [2.9, 1.43, 7.67], "Al20": [5.07, 5.32, 10.15], "La21": [3.29, 6.24, 1.86], "La22": [3.0, 9.24, 7.44], "La23": [2.47, 3.36, 10.62], "La24": [6.49, 8.39, 9.4], "La25": [5.67, 3.47, 7.23], "La26": [9.36, 8.52, 7.25], "La27": [5.06, 0.09, 10.19], "La28": [9.08, 5.77, 5.07], "La29": [-0.38, 6.76, 2.0], "La30": [3.41, 9.26, 3.7], "La31": [6.19, -0.03, 6.46], "La32": [8.96, 0.56, 8.91], "La33": [5.91, 2.95, 1.12], "La34": [8.55, 9.72, 3.63], "La35": [10.47, 3.39, 11.4], "La36": [0.28, 0.66, 5.88], "La37": [0.44, 10.24, 2.09], "La38": [1.14, 11.13, 10.22], "La39": [2.35, 2.95, 2.93], "La40": [5.87, 7.34, 5.69], "La41": [8.49, 5.42, 9.06], "O42": [10.05, 6.24, 7.57], "O43": [7.8, 10.11, 7.71], "O44": [4.28, 4.52, 11.52], "O45": [10.02, 9.05, 0.05], "O46": [1.57, 4.68, 1.62], "O47": [5.45, 8.87, -0.49], "O48": [0.56, 2.77, 4.67], "O49": [4.42, 1.54, 6.82], "O50": [6.34, 4.17, 9.41], "O51": [10.55, 2.68, 1.72], "O52": [10.29, 0.15, 2.89], "O53": [5.69, 7.78, 2.22], "O54": [6.78, 5.72, 3.92], "O55": [6.08, 1.93, 11.24], "O56": [4.24, 6.98, 9.54], "O57": [7.68, 0.33, 4.65], "O58": [6.68, 1.51, 8.58], "O59": [2.32, 4.55, 4.65], "O60": [10.34, 9.75, 5.46], "O61": [2.46, 0.36, 2.83], "O62": [4.8, 9.48, 5.58], "O63": [2.11, 10.65, 0.44], "O64": [2.74, 9.44, 9.84], "O65": [7.03, 6.85, 7.61], "O66": [8.15, 7.94, 5.11], "O67": [3.2, 1.43, 9.42], "O68": [1.76, 11.21, 7.68], "O69": [3.74, 1.91, 0.81], "O70": [6.9, 5.05, 1.28], "O71": [7.93, 1.84, 2.27], "O72": [5.0, 10.03, 8.38], "O73": [-0.17, 7.5, 11.46], "O74": [1.76, 8.05, 2.31], "O75": [3.71, 7.02, 6.89], "O76": [9.73, 0.44, 0.22], "O77": [6.35, 2.88, 4.53], "O78": [10.95, 4.28, 6.1], "O79": [9.6, 5.23, -0.3], "O80": [10.29, 5.15, 3.21], "O81": [9.19, 2.9, 4.52], "O82": [7.48, 9.91, 1.35], "O83": [4.47, 4.18, 2.79], "O84": [6.51, 6.32, 10.75], "O85": [10.36, 9.87, 9.31], "O86": [1.48, 6.78, 8.87], "O87": [7.29, 10.44, 10.52], "O88": [0.49, 1.96, 10.84], "O89": [10.61, 8.47, 3.05], "O90": [1.66, 9.57, 5.23], "O91": [8.7, 2.83, 9.94], "O92": [10.01, 1.5, 6.92], "O93": [2.48, 7.03, 11.57], "O94": [4.65, 10.42, 1.75], "O95": [8.7, 7.77, 9.56], "O96": [3.88, 4.6, 8.82], "O97": [0.07, 7.25, 6.17], "O98": [4.83, 4.97, 5.63], "O99": [0.63, 4.86, 10.64], "O100": [8.22, 4.0, 6.88], "O101": [8.39, 7.03, 1.53], "O102": [3.68, 6.97, 4.21], "O103": [1.99, 5.31, 6.94], "O104": [1.78, 2.51, 6.96], "Sn105": [3.39, 0.26, 1.31]}}, "gap_in_hse06_ev": 5.2, "gap_in_r2scan_ev": 4.15, "levels": [{"charges": "+1/0", "above_valence_edge_in_hse06_ev": 2.78, "below_conduction_edge_in_hse06_ev": 2.42, "above_valence_edge_in_r2scan_ev": 1.96}, {"charges": "0/−1", "above_valence_edge_in_hse06_ev": 2.54, "below_conduction_edge_in_hse06_ev": 2.66, "above_valence_edge_in_r2scan_ev": 1.78}, {"charges": "+1/−1", "above_valence_edge_in_hse06_ev": 2.66, "below_conduction_edge_in_hse06_ev": 2.54, "above_valence_edge_in_r2scan_ev": 1.87}], "vertical_levels": [{"from_charge": "+1", "to_charge": "0", "above_valence_edge_in_hse06_ev": 4.51, "below_conduction_edge_in_hse06_ev": 0.69}, {"from_charge": "0", "to_charge": "+1", "above_valence_edge_in_hse06_ev": 1.18, "below_conduction_edge_in_hse06_ev": 4.02}, {"from_charge": "0", "to_charge": "−1", "above_valence_edge_in_hse06_ev": 4.11, "below_conduction_edge_in_hse06_ev": 1.09}, {"from_charge": "−1", "to_charge": "0", "above_valence_edge_in_hse06_ev": 0.65, "below_conduction_edge_in_hse06_ev": 4.55}], "u_by_charge_in_hse06_ev": {"0": -0.24}, "states_in_hse06": [{"charge": "+1", "unpaired_electrons": 0, "lowest_of_the_charges_tried_at_fermi_levels": "below 2.66 eV", "formation_energy_in_r2scan_ev": 3.29, "correction_included_in_hse06_ev": 0.27, "bonds_of_the_added_Sn": "O at 1.92, O at 1.92, O at 1.95, O at 1.96, La at 3.90 Å", "unpaired_electrons_tried_in_either_method": [0], "starts": {"HSE06": 1, "r²SCAN": 7}, "largest_force_ev_per_angstrom": 0.032, "relaxed_positions_of_atoms_that_moved_over_0.15_angstrom": {"La30": [3.32, 9.17, 3.79], "La37": [0.3, 10.19, 2.12], "O63": [1.98, 10.46, 0.35], "O69": [3.78, 2.05, 0.77], "O88": [0.64, 1.96, 10.97], "O94": [4.72, 10.29, 1.9]}}, {"charge": "0", "unpaired_electrons": 1, "carriers": "on or beside the defect", "formation_energy_in_r2scan_ev": 5.24, "bonds_of_the_added_Sn": "O at 1.99, O at 2.03, O at 2.05, O at 2.05, La at 3.60 Å", "atoms_with_most_spin": [{"atom": "Sn105", "spin": 0.38}, {"atom": "O69", "spin": 0.18, "from_the_added_atom_angstrom": 2.0, "bonds": "Sn at 2.05, La at 2.45, La at 2.51, La at 2.59 Å"}, {"atom": "O94", "spin": 0.13, "from_the_added_atom_angstrom": 2.1, "bonds": "Al at 1.78, Sn at 2.05, La at 2.44 Å"}, {"atom": "O63", "spin": 0.12, "from_the_added_atom_angstrom": 2.0, "bonds": "Sn at 1.99, La at 2.31, La at 2.32 Å"}], "unpaired_electrons_tried_in_either_method": [1], "starts": {"HSE06": 1, "r²SCAN": 13}, "largest_force_ev_per_angstrom": 0.033, "relaxed_positions_of_atoms_that_moved_over_0.15_angstrom": {"Al4": [5.9, 9.08, 1.19], "O46": [1.5, 4.79, 1.72], "O53": [5.72, 7.56, 2.09], "O63": [1.81, 10.46, 0.35], "O69": [3.56, 2.25, 0.88], "O70": [7.03, 4.94, 1.24], "O94": [4.7, 10.14, 1.98], "Sn105": [3.48, 0.2, 1.0]}}, {"charge": "−1", "unpaired_electrons": 0, "carriers": "on or beside the defect", "lowest_of_the_charges_tried_at_fermi_levels": "above 2.66 eV", "formation_energy_in_r2scan_ev": 7.03, "correction_included_in_hse06_ev": -0.07, "bonds_of_the_added_Sn": "O at 2.00, O at 2.05, O at 2.14, La at 3.47, La at 3.64 Å", "unpaired_electrons_tried_in_either_method": [0, 2], "starts": {"HSE06": 1, "r²SCAN": 30}, "largest_force_ev_per_angstrom": 0.038, "relaxed_positions_of_atoms_that_moved_over_0.15_angstrom": {"Al4": [5.9, 9.06, 1.19], "Al16": [7.0, 6.34, 2.27], "La21": [3.28, 6.39, 1.92], "La32": [9.1, 0.65, 8.92], "La35": [10.54, 3.22, 11.36], "La39": [2.19, 3.08, 2.85], "O46": [1.41, 5.12, 1.86], "O53": [5.74, 7.53, 2.06], "O69": [2.21, 2.56, 0.59], "O70": [7.09, 4.91, 1.23], "O74": [1.78, 8.2, 2.35], "O88": [-0.15, 1.62, 10.37], "O94": [4.67, 10.07, 1.94], "Sn105": [3.6, 0.46, 1.1]}}]}